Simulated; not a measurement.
{"formula": "Hg3Te2Cl2", "space_group": "I2_13", "property": "Seebeck coefficient against doping and temperature", "of": {"carriers": "holes"}, "method": {"name": "Boltzmann equation at a constant relaxation time, on HSE06's bands with spin–orbit coupling, as our own script fitted them to its levels and r²SCAN's", "program": "The DFT code and BoltzTraP2 26.3.1", "known_error": "In our only tests with gaps over 1 eV in r²SCAN, on three oxides and TiCoSb, whose gaps reach 2.2 eV, it fell short of all 14 measured coefficients, typically by a third."}, "notes": ["BoltzTraP2 interpolated the bands from 148 k-points that symmetry leaves distinct, and misses further points near the edges by about 2 meV.", "Each mass is that of one parabolic band with as many holes and the same conductivity or Seebeck coefficient.", "While one sign of carrier conducts, the coefficient depends on how the relaxation time changes with energy, and not on its length. The second set of values has scattering in proportion to the density of states, which in doped crystals missed measurements by more, nearly always falling short, and sometimes had the wrong sign.", "Doping only moves the Fermi level in the static crystal's bands, which is crude at 10²¹ per cm³. Phonon drag and polarons are left out, and whether the crystal can be so doped or so heated isn't calculated.", "The remaining notes are on the crystal's structure and ground state.", "The gap in r²SCAN+rVV10 is typically 20 to 30% too narrow, by our tests."], "caution": "Some of these results are doubtful; see the notes after them.", "values": {"net_doping_per_cm3": [1e+18, 1e+19, 1e+20, 1e+21], "seebeck_coefficient_microvolt_per_K": {"300 K": [762, 564, 366, 170], "600 K": [811, 613, 414, 215], "900 K": [837, 639, 440, 241]}, "seebeck_coefficient_with_scattering_by_density_of_states_microvolt_per_K": {"300 K": [731, 533, 337, 154], "600 K": [810, 611, 413, 219], "900 K": [844, 645, 447, 249]}, "conductivity_over_relaxation_time_1e18_per_ohm_m_s": {"300 K": [0.011, 0.11, 1.1, 10], "600 K": [0.0088, 0.088, 0.87, 8.3], "900 K": [0.0073, 0.073, 0.73, 7.0]}, "fermi_level_below_the_valence_band_top_eV": {"300 K": [-0.17, -0.11, -0.05, 0.02], "600 K": [-0.39, -0.27, -0.15, -0.02], "900 K": [-0.62, -0.45, -0.27, -0.08]}, "conductivity_mass_in_electron_masses": {"300 K": [2.5, 2.5, 2.5, 2.7], "600 K": [3.2, 3.2, 3.2, 3.4], "900 K": [3.9, 3.9, 3.9, 4.1]}, "seebeck_mass_in_electron_masses": {"300 K": [8.0, 8.0, 8.0, 7.3], "600 K": [5.9, 5.9, 5.8, 5.4], "900 K": [4.8, 4.8, 4.7, 4.5]}, "highest_power_factor_over_relaxation_time_1e10_W_per_m_K2_s": {"300 K": 30, "600 K": 38, "900 K": 40}, "doping_at_that_power_factor_per_cm3": {"300 K": 9e+20, "600 K": 1e+21, "900 K": 1e+21}, "seebeck_coefficient_at_that_power_factor_microvolt_per_K": {"300 K": 180, "600 K": 215, "900 K": 241}, "gap_of_these_bands_eV": 2.71}, "structure": {"cell": {"a": 9.312}, "sites": [["Hg", "12b", 0.3129, 0, 0.25], ["Te", "8a", 0.2861, 0.2861, 0.2861], ["Cl", "8a", 0.0272, 0.0272, 0.0272]], "relaxed_in": "r²SCAN+rVV10", "starting_structure": "a measured one from the Crystallography Open Database"}, "ground_state": {"method": "r²SCAN+rVV10", "program": "dft", "energy_above_hull_meV_per_atom": 0, "magnetic_order": "none"}, "notes_on_the_results": {"notes": ["The bands are r²SCAN's, corrected by a fit to HSE06's own levels at 45 k-points. Near the edges the fit misses a point that is left out of it by about 8 meV, on average.", "The bands have a gap of 2.71 eV, against a gap of 2.07 eV in r²SCAN with spin–orbit coupling.", "Within 0.3 eV of their top, the valence bands have maxima at a point near k = (0.13, 0, 0) (one valley, in one spin–orbit branch), at N (6 valleys), at Γ (one valley, shared by 3 bands of one spin, 0.02 eV lower), at N (6 valleys, in one spin–orbit branch, 0.08 eV lower) and further off at other points. Here k is in the reciprocal axes of the conventional cell. Near the valence band's top the fit misses one of HSE06's own levels by 38 meV, so a valley there may be only the fit's, and the holes' masses and coefficients may be well off. Valleys with a barrier of under 15 meV between them count as one. Where the coupling parts the spins, a valley that is named for a point may lie beside it.", "The highest power factor is sought among the dopings of 10¹⁷ to 10²¹ per cm³ that give the coefficient the carriers' own sign, and leave the Fermi level within 0.5 eV of the gap. At 600 and 900 K it is still rising at one of those limits.", "The remaining notes are on the crystal's structure and ground state.", "An estimate puts this formula's other structure higher. It rests on a stored DFT result in the DFT code's r²SCAN, shifted by a fit to the scale of the DFT code's r²SCAN+rVV10. Only the shift depends on a structure that a learned potential relaxed."]}, "run_times": {"this_property": ["r²SCAN single point, 2 runs (14 atoms): 10 s (3×3×3 k-mesh) and 11 s (5×5×5 k-mesh) on 4 vCPUs.", "r²SCAN single point with band energies, 4 runs (14 atoms, 3×3×3 k-mesh): from 20 s (bands at 33 k-points) to 49 s (bands at 38 k-points) on 4 vCPUs, summing to 2.4 min.", "r²SCAN+SOC single point with band energies, 7 runs (14 atoms, 3×3×3 k-mesh): from 8 s (bands at 3 k-points) to 2.3 min (bands at 43 k-points) on 16 vCPUs, summing to 4.7 min.", "Gaussian-process model of a hybrid's correction to the bands, 4 runs: 1 to 3 s each on 4 vCPUs (AMD EPYC), summing to 8 s.", "HSE06+SOC single point with band energies, 4 runs (14 atoms, 2×2×2 k-mesh, light settings): from 3.6 min (bands at 9 k-points) to 4.3 min (bands at 12 k-points) on 32 vCPUs (Intel Xeon), summing to 16 min.", "BoltzTraP2, band interpolation and Boltzmann transport (14 atoms, 42 bands, 148 irreducible k-points): 9 s on 4 vCPUs (AMD EPYC).", "BoltzTraP2, band interpolation and search for valleys (14 atoms, 42 bands, 148 irreducible k-points): 4 s on 4 vCPUs (AMD EPYC).", "Together these used 9.8 vCPU-hours."]}}